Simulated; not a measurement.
{"formula": "Y6AsN2S2", "space_group": "C2/m", "property": "Bader charges", "method": {"name": "r²SCAN, with Bader's analysis of the density", "program": "our DFT code", "known_error": "In our tests on over 100 crystals, our DFT code's and VASP's mean charges of an element differed by 0.01 e in the median, and by about 0.3 e at most, in perchlorates, where our DFT code's match a calculation with all the electrons."}, "notes": ["A Bader charge is not an oxidation state: in a salt it's usually smaller, and in an alloy it also counts how the atoms share the space.", "Our own script averages the atoms' charges, and gives any maximum of the density on a bond between two like atoms of a non-metal or metalloid to those atoms.", "Electrons between the atoms, as in an electride, count as an atom's unless the density has a maximum there."], "values": {"mean_charges_e": {"Y": 1.55, "As": -1.94, "N": -2.07, "S": -1.62}, "mean_basin_volumes_Å3": {"Y": 17.6, "As": 30.9, "N": 18.0, "S": 26.1}}, "structure": {"cell": {"a": 6.423, "b": 11.3, "c": 6.553, "beta": 109.03}, "sites": [["Y", "4i", 0.2265, 0, 0.7124], ["Y", "8j", 0.2464, 0.1791, 0.2785], ["As", "2a", 0, 0, 0], ["N", "4h", 0, 0.1646, 0.5], ["S", "4g", 0, 0.3389, 0]], "relaxed_in": "r²SCAN", "starting_structure": "a calculated one from the Alexandria database"}, "ground_state": {"method": "r²SCAN", "program": "our DFT code", "energy_above_hull_meV_per_atom": 87, "magnetic_order": "none"}, "run_times": {"this_property": ["Our DFT code, r²SCAN single point with Bader charges (11 atoms, 448 k-points): 13 s on 16 vCPUs (AMD EPYC)."]}}